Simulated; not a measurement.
{"formula": "Sr3SnS4", "space_group": "Pmmm", "property": "phonon spectrum", "method": {"name": "harmonic phonons by finite displacements in r²SCAN+rVV10", "program": "Our DFT code for the forces and phonopy 4.13 for the dynamical matrices, with our own scripts for the force constants, their interpolation and the sums", "known_error": "In our tests of r²SCAN, 11 of 136 crystals with a measured structure had an imaginary mode, and in 7 crystals whose lowest mode was at 20i to 73i cm⁻¹, VASP's lay within 9 cm⁻¹ of it. Those tests had phonopy's usual interpolation, and not this one, which hasn't been tested against measurement. It's least sure for the softest sound waves, which it can make too stiff or too soft, above all in layers, chains or molecules."}, "notes": ["The force constants are from frozen waves at 10 distinct wavevectors, on a superlattice that is at least 14 Å across.", "The LO–TO splitting is from Born charges and ε∞ found by perturbation theory in our DFT code with r²SCAN.", "The optical frequencies at Γ are without the shift of the longitudinal modes.", "The zone's boundary is listed only where a wave doubles the cell.", "A negative frequency is an imaginary one.", "Wavevectors q are in the reciprocal axes of the conventional cell.", "The values leave out spin–orbit coupling.", "The remaining notes are on the crystal's structure and ground state.", "The gap in r²SCAN+rVV10 is typically 20 to 30% too narrow, by our tests."], "caution": "Some of these results are doubtful; see the notes after them.", "values": {"has_imaginary_modes": true, "most_imaginary_frequency_cm-1": -136, "most_imaginary_at": "q = (1/2, 0, 1/2)", "highest_frequency_cm-1": 285, "optical_frequencies_at_gamma_cm-1": [-135, -35, 78, 81, 82, 88, 110, 123, 126, 152, 155, 156, 183, 195, 208, 209, 216, 219, 230, 234, 252], "highest_longitudinal_frequency_at_gamma_cm-1": 285, "frequencies_at_zone_boundary_cm-1": {"q = (1/2, 0, 0)": [-136, -57, 70, 76, 76, 79, 88, 93, 108, 110, 125, 138, 152, 156, 160, 179, 201, 216, 218, 219, 224, 227, 228, 252], "q = (1/2, 0, 1/2)": [-136, -12, 71, 83, 84, 87, 92, 95, 104, 115, 123, 140, 141, 143, 176, 191, 202, 216, 216, 218, 220, 223, 232, 243], "q = (0, 0, 1/2)": [-135, -21, 43, 48, 71, 85, 85, 97, 102, 105, 116, 123, 129, 134, 186, 197, 205, 208, 216, 218, 221, 230, 273, 275], "q = (1/2, 1/2, 0)": [-48, 80, 83, 98, 105, 111, 114, 114, 125, 131, 152, 159, 160, 172, 179, 179, 199, 200, 203, 224, 226, 226, 237, 257], "q = (0, 1/2, 0)": [-19, 56, 58, 60, 60, 83, 90, 111, 128, 133, 152, 153, 169, 171, 179, 183, 195, 200, 212, 215, 216, 252, 253, 257], "q = (1/2, 1/2, 1/2)": [9, 76, 80, 104, 108, 111, 113, 115, 134, 148, 149, 149, 158, 160, 160, 193, 205, 208, 210, 212, 221, 229, 244, 248], "q = (0, 1/2, 1/2)": [23, 76, 81, 86, 86, 91, 94, 98, 131, 133, 133, 147, 150, 168, 173, 188, 196, 204, 212, 215, 225, 256, 257, 267]}, "dispersion_cm-1": {"(ζ, 0, 0)": {"ζ = 0": [-135, 0, 0, 0, 60, 78, 82, 83, 88, 110, 123, 126, 155, 156, 183, 183, 203, 208, 209, 219, 230, 234, 252, 285], "ζ = 1/8*": [-115, 22, 34, 46, 69, 80, 81, 87, 97, 107, 122, 124, 147, 149, 185, 190, 207, 208, 210, 219, 227, 230, 248, 285], "ζ = 1/4*": [-91, 43, 43, 72, 77, 83, 88, 96, 99, 116, 122, 125, 137, 137, 186, 187, 205, 213, 216, 220, 220, 227, 238, 280], "ζ = 3/8*": [-115, -37, 63, 77, 78, 80, 84, 103, 104, 112, 128, 133, 144, 148, 166, 182, 202, 214, 219, 222, 222, 225, 230, 265], "ζ = 1/2": [-136, -57, 70, 76, 76, 79, 88, 93, 108, 110, 125, 138, 152, 156, 160, 179, 201, 216, 218, 219, 224, 227, 228, 252]}, "(0, ζ, 0)": {"ζ = 0": [-35, 0, 0, 0, 58, 78, 81, 85, 88, 110, 123, 127, 152, 155, 156, 183, 195, 208, 216, 219, 230, 234, 252, 268], "ζ = 1/8*": [-31, 16, 16, 39, 72, 77, 79, 88, 97, 110, 129, 132, 153, 155, 160, 183, 195, 207, 216, 217, 224, 239, 253, 268], "ζ = 1/4*": [-24, 32, 32, 68, 73, 76, 88, 89, 111, 128, 142, 144, 154, 157, 169, 182, 195, 204, 214, 216, 218, 243, 256, 265], "ζ = 3/8*": [-19, 46, 46, 67, 69, 80, 90, 111, 111, 138, 152, 153, 160, 163, 178, 182, 195, 201, 213, 215, 216, 246, 257, 260], "ζ = 1/2": [-19, 56, 58, 60, 60, 83, 90, 111, 128, 133, 152, 153, 169, 171, 179, 183, 195, 200, 212, 215, 216, 252, 253, 257]}, "(0, 0, ζ)": {"ζ = 0": [-135, -35, 0, 0, 0, 78, 81, 82, 88, 110, 126, 133, 152, 156, 183, 185, 195, 209, 216, 219, 230, 234, 251, 285], "ζ = 1/8*": [-135, -31, 12, 20, 25, 76, 82, 82, 93, 109, 126, 130, 150, 154, 183, 188, 195, 209, 216, 219, 230, 231, 254, 284], "ζ = 1/4*": [-135, -26, 23, 41, 49, 67, 86, 92, 99, 104, 123, 125, 145, 147, 184, 193, 196, 208, 216, 220, 226, 230, 261, 282], "ζ = 3/8*": [-135, -22, 34, 56, 60, 70, 89, 101, 103, 104, 112, 124, 137, 138, 185, 196, 200, 208, 216, 221, 221, 230, 268, 279], "ζ = 1/2": [-135, -21, 43, 48, 71, 85, 85, 97, 102, 105, 116, 123, 129, 134, 186, 197, 205, 208, 216, 218, 221, 230, 273, 275]}}, "density_of_states": {"bin_width_cm-1": 20, "percent_of_modes": [1, 2, 4, 9, 11, 10, 9, 11, 5, 5, 17, 8, 5, 3, 0], "percent_imaginary": 2.7}, "mean_frequency_cm-1": null, "zero_point_energy_meV_per_atom": null, "vibrational_entropy_J_per_K_mol_atoms": null, "isochoric_heat_capacity_J_per_K_mol_atoms": null}, "structure": {"cell": {"a": 4.224, "b": 5.961, "c": 8.456}, "sites": [["Sr", "1a", 0, 0, 0], ["Sr", "2t", 0.5, 0.5, 0.2527], ["Sn", "1c", 0, 0, 0.5], ["S", "1e", 0, 0.5, 0], ["S", "1g", 0, 0.5, 0.5], ["S", "2s", 0.5, 0, 0.253]], "relaxed_in": "r²SCAN+rVV10", "starting_structure": "a calculated one, made by putting other elements into a structure from the Materials Project or the Crystallography Open Database and relaxing it with the learned potential PET-OMat"}, "ground_state": {"method": "r²SCAN+rVV10", "program": "our DFT code", "energy_above_hull_meV_per_atom": 40, "magnetic_order": "none"}, "notes_on_the_results": {"notes": ["For the interpolation, each force constant, apart from the dipoles' part, which is summed by Ewald's method, is shared among its pair's periodic images, with weights that fall as the seventh power of their distance, and the shares are then adjusted to meet Born and Huang's conditions of rotational invariance and zero stress. That leaves the modes at the superlattice's own wavevectors as they were calculated.", "There are imaginary modes at 6 of the 10 wavevectors that were calculated. The lowest calculated mode is 136i cm⁻¹ at q = (1/2, 0, 1/2). It has 82% of its kinetic energy on S and 18% on Sn, and moves the atoms mostly along b. S moves furthest. So the crystal would distort at 0 K, unless zero-point motion prevents it. Heat can make such a structure stable, which harmonic phonons can't show.", "The sums over the modes don't count as values, since they need every mode to be real. With every imaginary mode, which is 2.7% of all, taken as a real one of the same size, the sums over the zone give a mean frequency of 150 cm⁻¹, a zero-point energy of 27.8 meV per atom, and at 298 K an entropy of 36.8 and a heat capacity of 23.7 J/(K·mol of atoms).", "The dispersion's lines are in the reciprocal axes of the conventional cell, and run from Γ up to the wave that doubles the primitive cell. A point with * is interpolated, which is least sure for the lowest branches, and can make a real mode imaginary, or an imaginary one real. At ζ = 0 the longitudinal modes have their shift for that direction.", "The remaining notes are on the crystal's structure and ground state.", "Another structure of this formula, one from OQMD in space group Pmm2, lies 12 meV per atom below the crystal."]}, "run_times": {"this_property": ["Our DFT code, r²SCAN+rVV10 single point (8 atoms, 128 k-points): 23 s on 4 vCPUs (Intel Xeon).", "Our DFT code, r²SCAN+rVV10 single point, 56 runs: from 5 s (8 atoms, 128 k-points) to 64 s (32 atoms, 32 k-points) on 16 vCPUs, summing to 19 min.", "Our DFT code, r²SCAN DFPT permittivity and Born charges with their ground state (8 atoms, 80 k-points, 1,536-point k-mesh for the density and further k-points of its own for the field's response): 96 s on 16 vCPUs (AMD EPYC).", "phonopy, phonon spectrum and thermal properties from given force constants (8 atoms): 2 s on 4 vCPUs (AMD EPYC).", "phonopy, phonon spectrum and thermal properties from given force constants (8 atoms): 7 s on 1 vCPU (Intel Xeon).", "phonopy, phonon density of states from given force constants (8 atoms): 1 s on 1 vCPU (Intel Xeon).", "phonopy, phonon dispersion from given force constants (8 atoms): 1 s on 1 vCPU (Intel Xeon).", "Together these used 5.4 vCPU-hours."]}}